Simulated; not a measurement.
{"material": "amorphous Ta₀.₉Sc₀.₁O₂.₄ on GaN", "family": "amorphous insulators on GaN and silicon carbide", "design": {"channel": "GaN", "host": "Ta", "guest": "Sc", "share": 0.1, "nitrogen": 0}, "what": "one periodic stack of amorphous Ta₀.₉Sc₀.₁O₂.₄ and GaN(0001), with two interfaces", "formula": "Ga120Sc3Ta27H18N120O81", "method": "Quenched from the melt with the learned potential PET-MAD, and partly relaxed in r²SCAN with the channel's inner planes held. The barriers use this stack's line-up, HSE06 edges for the channel, and dielectric-dependent PBE0 edges for the vibrating glass. The channel is two mirrored halves, whose backs are capped with hydrogen and face each other across a gap.", "check_against_measurements": {"summary": "Barriers for holes were compared with 18 photoemission values from three groups, mostly of simple oxides on GaN. A change of insulator within one group's values was 0.63 eV off, against 1.03 eV for predicting no change, but among the metal oxides alone it was hardly better than predicting no change. Barriers for electrons failed the same check (1.6 eV off, no better than no change), and oxynitrides, the interface's own dipole and the other properties are unchecked.", "properties": {"barrier for holes": {"bar": "missed, with an error in a change of 0.63 eV, where 0.5 was allowed and predicting no change gives 1.03", "least_change_taken_as_resolved": "0.65 eV"}}, "failed": {"barrier for electrons": "an error in a change of 1.63 eV, against a bar of 0.50 and 1.60 for predicting no change"}}, "known_limit": "Against 12 measured cases on GaN and SiC, ten of this method's conduction edges were within about 0.8 eV, as often high as low. MgO's was about 3 eV too low, and that of an oxide of Al and Ti 1.5 eV too high. So a change in the barrier for electrons between insulators was no better than predicting none.", "caveats": ["By our own rule, a cell is partly crystallised if its cations' strongest Bragg peak is over half a perfect crystal's. Glassy ones have 0.15 to 0.4 of it, and some lie between.", "The hybrid's gaps of these glasses can miss those of real films by about 2 eV either way. Silica's is 9.9 eV against a measured 8.9 (Afanas'ev and Stesmans, 2000), and MgO's barriers on GaN are 2.3 eV for holes and 0.1 for electrons, against a measured 1.2 and 2.8 (Supardan and colleagues, 2019)."], "against_photoemission": "This very pair wasn't compared. In the check's Ta₂O₅ on GaN, the insulator's conduction edge over the channel's valence edge is 0.78 eV above one group's measured value, and the barrier for holes is 0.44 eV above one group's measured value. This design may miss by another amount.", "quench_ps": 13.8, "partly_crystallised": false, "strongest_bragg_peak_of_the_cations": 0.263, "barriers_ev": {"electrons": 0.832, "holes": 1.587}, "r2scan_gap_at_one_k_point_ev": 2.418, "largest_force_left_ev_angstrom": 0.083, "structure_from_learned_potential": {"lattice_angstrom": [[9.567, 5.524, 0.0], [-9.567, 5.524, 0.0], [0.0, 0.0, 46.388]], "sites_fractional": [["Ga", 0.9984, 0.5, 0.6052], ["Ga", 0.1669, 0.8361, 0.6043], ["Ga", 0.0019, 0.004, 0.6017], ["Ga", 0.1669, 0.3347, 0.6048], ["Ga", 0.3324, 0.6716, 0.6053], ["Ga", 0.3341, 0.1691, 0.6046], ["Ga", 0.5005, 0.4992, 0.6034], ["Ga", 0.6723, 0.8309, 0.6082], ["Ga", 0.5056, 0.0043, 0.6038], ["Ga", 0.6684, 0.335, 0.604], ["Ga", 0.8364, 0.6659, 0.6035], ["Ga", 0.8338, 0.1667, 0.6052], ["N", 0.1641, 0.6678, 0.5913], ["N", 0.3357, 0.002, 0.5911], ["N", 0.1696, 0.1712, 0.5897], ["N", 0.3338, 0.5052, 0.5916], ["N", 0.5063, 0.8345, 0.5926], ["N", 0.5008, 0.3323, 0.5904], ["N", 0.6679, 0.6663, 0.5913], ["N", 0.8308, 0.9989, 0.5916], ["N", 0.6692, 0.1678, 0.5903], ["N", 0.8347, 0.5007, 0.5899], ["N", 0.0018, 0.8353, 0.5902], ["N", 0.0009, 0.3335, 0.5912], ["Ga", 0.166, 0.6665, 0.5491], ["Ga", 0.3337, 0.0005, 0.5489], ["Ga", 0.1677, 0.168, 0.5483], ["Ga", 0.333, 0.5008, 0.5492], ["Ga", 0.5016, 0.8332, 0.5498], ["Ga", 0.5002, 0.3328, 0.5487], ["Ga", 0.6669, 0.6672, 0.5491], ["Ga", 0.8318, 0.9996, 0.5492], ["Ga", 0.6672, 0.1669, 0.5487], ["Ga", 0.8337, 0.5, 0.5486], ["Ga", 0.0005, 0.8332, 0.5484], ["Ga", 0.0001, 0.3332, 0.5492], ["N", 0.0, 0.5, 0.5351], ["N", 0.1667, 0.8333, 0.5351], ["N", 0.0, 0.0, 0.5351], ["N", 0.1667, 0.3333, 0.5351], ["N", 0.3333, 0.6667, 0.5351], ["N", 0.3333, 0.1667, 0.5351], ["N", 0.5, 0.5, 0.5351], ["N", 0.6667, 0.8333, 0.5351], ["N", 0.5, 0.0, 0.5351], ["N", 0.6667, 0.3333, 0.5351], ["N", 0.8333, 0.6667, 0.5351], ["N", 0.8333, 0.1667, 0.5351], ["Ga", 0.0, 0.5, 0.4929], ["Ga", 0.1667, 0.8333, 0.4929], ["Ga", 0.0, 0.0, 0.4929], ["Ga", 0.1667, 0.3333, 0.4929], ["Ga", 0.3333, 0.6667, 0.4929], ["Ga", 0.3333, 0.1667, 0.4929], ["Ga", 0.5, 0.5, 0.4929], ["Ga", 0.6667, 0.8333, 0.4929], ["Ga", 0.5, 0.0, 0.4929], ["Ga", 0.6667, 0.3333, 0.4929], ["Ga", 0.8333, 0.6667, 0.4929], ["Ga", 0.8333, 0.1667, 0.4929], ["N", 0.1667, 0.6667, 0.4791], ["N", 0.3333, 1.0, 0.4791], ["N", 0.1667, 0.1667, 0.4791], ["N", 0.3333, 0.5, 0.4791], ["N", 0.5, 0.8333, 0.4791], ["N", 0.5, 0.3333, 0.4791], ["N", 0.6667, 0.6667, 0.4791], ["N", 0.8333, 1.0, 0.4791], ["N", 0.6667, 0.1667, 0.4791], ["N", 0.8333, 0.5, 0.4791], ["N", 0.0, 0.8333, 0.4791], ["N", 1.0, 0.3333, 0.4791], ["Ga", 0.1667, 0.6667, 0.4369], ["Ga", 0.3333, 1.0, 0.4369], ["Ga", 0.1667, 0.1667, 0.4369], ["Ga", 0.3333, 0.5, 0.4369], ["Ga", 0.5, 0.8333, 0.4369], ["Ga", 0.5, 0.3333, 0.4369], ["Ga", 0.6667, 0.6667, 0.4369], ["Ga", 0.8333, 1.0, 0.4369], ["Ga", 0.6667, 0.1667, 0.4369], ["Ga", 0.8333, 0.5, 0.4369], ["Ga", 0.0, 0.8333, 0.4369], ["Ga", 1.0, 0.3333, 0.4369], ["N", 0.0, 0.5, 0.4231], ["N", 0.1667, 0.8333, 0.4231], ["N", 0.0, 0.0, 0.4231], ["N", 0.1667, 0.3333, 0.4231], ["N", 0.3333, 0.6667, 0.4231], ["N", 0.3333, 0.1667, 0.4231], ["N", 0.5, 0.5, 0.4231], ["N", 0.6667, 0.8333, 0.4231], ["N", 0.5, 0.0, 0.4231], ["N", 0.6667, 0.3333, 0.4231], ["N", 0.8333, 0.6667, 0.4231], ["N", 0.8333, 0.1667, 0.4231], ["Ga", 0.0, 0.5, 0.3809], ["Ga", 0.1667, 0.8333, 0.3809], ["Ga", 0.0, 0.0, 0.3809], ["Ga", 0.1667, 0.3333, 0.3809], ["Ga", 0.3333, 0.6667, 0.3809], ["Ga", 0.3333, 0.1667, 0.3809], ["Ga", 0.5, 0.5, 0.3809], ["Ga", 0.6667, 0.8333, 0.3809], ["Ga", 0.5, 0.0, 0.3809], ["Ga", 0.6667, 0.3333, 0.3809], ["Ga", 0.8333, 0.6667, 0.3809], ["Ga", 0.8333, 0.1667, 0.3809], ["N", 0.1667, 0.6667, 0.3671], ["N", 0.3333, 1.0, 0.3671], ["N", 0.1667, 0.1667, 0.3671], ["N", 0.3333, 0.5, 0.3671], ["N", 0.5, 0.8333, 0.3671], ["N", 0.5, 0.3333, 0.3671], ["N", 0.6667, 0.6667, 0.3671], ["N", 0.8333, 1.0, 0.3671], ["N", 0.6667, 0.1667, 0.3671], ["N", 0.8333, 0.5, 0.3671], ["N", 0.0, 0.8333, 0.3671], ["N", 1.0, 0.3333, 0.3671], ["H", 0.3333, 1.0, 0.3451], ["H", 0.1667, 0.1667, 0.3451], ["H", 0.3333, 0.5, 0.3451], ["H", 0.5, 0.8333, 0.3451], ["H", 0.6667, 0.6667, 0.3451], ["H", 0.6667, 0.1667, 0.3451], ["H", 0.8333, 0.5, 0.3451], ["H", 0.0, 0.8333, 0.3451], ["H", 1.0, 0.3333, 0.3451], ["Ga", 0.003, 0.5012, 0.9994], ["Ga", 0.1566, 0.8253, 0.003], ["Ga", 0.0017, 0.9997, 0.9989], ["Ga", 0.165, 0.3326, 0.0002], ["Ga", 0.3308, 0.6704, 0.9995], ["Ga", 0.3298, 0.1664, 0.0013], ["Ga", 0.5006, 0.4986, 0.0021], ["Ga", 0.6587, 0.8274, 0.9995], ["Ga", 0.4996, 0.998, 0.0001], ["Ga", 0.6581, 0.3284, 0.0004], ["Ga", 0.8321, 0.6682, 0.9981], ["Ga", 0.8343, 0.1704, 0.9997], ["N", 0.1658, 0.6631, 0.0159], ["N", 0.3293, 0.9962, 0.0126], ["N", 0.1636, 0.1664, 0.0145], ["N", 0.3326, 0.5024, 0.0126], ["N", 0.4978, 0.8323, 0.0145], ["N", 0.4954, 0.3305, 0.0156], ["N", 0.6659, 0.667, 0.0144], ["N", 0.8303, 0.9977, 0.011], ["N", 0.6651, 0.1654, 0.0142], ["N", 0.8309, 0.4984, 0.0114], ["N", 0.9926, 0.8327, 0.0148], ["N", 0.9996, 0.3338, 0.0145], ["Ga", 0.1668, 0.6654, 0.0568], ["Ga", 0.3333, 0.9996, 0.0557], ["Ga", 0.166, 0.1666, 0.056], ["Ga", 0.3329, 0.5006, 0.0554], ["Ga", 0.4997, 0.8329, 0.056], ["Ga", 0.4997, 0.333, 0.0568], ["Ga", 0.6673, 0.6673, 0.056], ["Ga", 0.8331, 0.9996, 0.0548], ["Ga", 0.6669, 0.1666, 0.0559], ["Ga", 0.8336, 0.5003, 0.0548], ["Ga", 0.998, 0.8331, 0.0562], ["Ga", 0.0001, 0.3337, 0.0559], ["N", 0.0, 0.5, 0.0698], ["N", 0.1667, 0.8333, 0.0698], ["N", 0.0, 0.0, 0.0698], ["N", 0.1667, 0.3333, 0.0698], ["N", 0.3333, 0.6667, 0.0698], ["N", 0.3333, 0.1667, 0.0698], ["N", 0.5, 0.5, 0.0698], ["N", 0.6667, 0.8333, 0.0698], ["N", 0.5, 0.0, 0.0698], ["N", 0.6667, 0.3333, 0.0698], ["N", 0.8333, 0.6667, 0.0698], ["N", 0.8333, 0.1667, 0.0698], ["Ga", 0.0, 0.5, 0.112], ["Ga", 0.1667, 0.8333, 0.112], ["Ga", 0.0, 0.0, 0.112], ["Ga", 0.1667, 0.3333, 0.112], ["Ga", 0.3333, 0.6667, 0.112], ["Ga", 0.3333, 0.1667, 0.112], ["Ga", 0.5, 0.5, 0.112], ["Ga", 0.6667, 0.8333, 0.112], ["Ga", 0.5, 0.0, 0.112], ["Ga", 0.6667, 0.3333, 0.112], ["Ga", 0.8333, 0.6667, 0.112], ["Ga", 0.8333, 0.1667, 0.112], ["N", 0.1667, 0.6667, 0.1258], ["N", 0.3333, 1.0, 0.1258], ["N", 0.1667, 0.1667, 0.1258], ["N", 0.3333, 0.5, 0.1258], ["N", 0.5, 0.8333, 0.1258], ["N", 0.5, 0.3333, 0.1258], ["N", 0.6667, 0.6667, 0.1258], ["N", 0.8333, 1.0, 0.1258], ["N", 0.6667, 0.1667, 0.1258], ["N", 0.8333, 0.5, 0.1258], ["N", 0.0, 0.8333, 0.1258], ["N", 1.0, 0.3333, 0.1258], ["Ga", 0.1667, 0.6667, 0.168], ["Ga", 0.3333, 1.0, 0.168], ["Ga", 0.1667, 0.1667, 0.168], ["Ga", 0.3333, 0.5, 0.168], ["Ga", 0.5, 0.8333, 0.168], ["Ga", 0.5, 0.3333, 0.168], ["Ga", 0.6667, 0.6667, 0.168], ["Ga", 0.8333, 1.0, 0.168], ["Ga", 0.6667, 0.1667, 0.168], ["Ga", 0.8333, 0.5, 0.168], ["Ga", 0.0, 0.8333, 0.168], ["Ga", 1.0, 0.3333, 0.168], ["N", 0.0, 0.5, 0.1818], ["N", 0.1667, 0.8333, 0.1818], ["N", 0.0, 0.0, 0.1818], ["N", 0.1667, 0.3333, 0.1818], ["N", 0.3333, 0.6667, 0.1818], ["N", 0.3333, 0.1667, 0.1818], ["N", 0.5, 0.5, 0.1818], ["N", 0.6667, 0.8333, 0.1818], ["N", 0.5, 0.0, 0.1818], ["N", 0.6667, 0.3333, 0.1818], ["N", 0.8333, 0.6667, 0.1818], ["N", 0.8333, 0.1667, 0.1818], ["Ga", 0.0, 0.5, 0.224], ["Ga", 0.1667, 0.8333, 0.224], ["Ga", 0.0, 0.0, 0.224], ["Ga", 0.1667, 0.3333, 0.224], ["Ga", 0.3333, 0.6667, 0.224], ["Ga", 0.3333, 0.1667, 0.224], ["Ga", 0.5, 0.5, 0.224], ["Ga", 0.6667, 0.8333, 0.224], ["Ga", 0.5, 0.0, 0.224], ["Ga", 0.6667, 0.3333, 0.224], ["Ga", 0.8333, 0.6667, 0.224], ["Ga", 0.8333, 0.1667, 0.224], ["N", 0.1667, 0.6667, 0.2378], ["N", 0.3333, 1.0, 0.2378], ["N", 0.1667, 0.1667, 0.2378], ["N", 0.3333, 0.5, 0.2378], ["N", 0.5, 0.8333, 0.2378], ["N", 0.5, 0.3333, 0.2378], ["N", 0.6667, 0.6667, 0.2378], ["N", 0.8333, 1.0, 0.2378], ["N", 0.6667, 0.1667, 0.2378], ["N", 0.8333, 0.5, 0.2378], ["N", 0.0, 0.8333, 0.2378], ["N", 1.0, 0.3333, 0.2378], ["H", 0.3333, 1.0, 0.2597], ["H", 0.1667, 0.1667, 0.2597], ["H", 0.3333, 0.5, 0.2597], ["H", 0.5, 0.8333, 0.2597], ["H", 0.6667, 0.6667, 0.2597], ["H", 0.6667, 0.1667, 0.2597], ["H", 0.8333, 0.5, 0.2597], ["H", 0.0, 0.8333, 0.2597], ["H", 1.0, 0.3333, 0.2597], ["O", 0.5261, 0.7122, 0.9068], ["O", 0.2199, 0.9011, 0.9319], ["O", 0.4521, 0.3181, 0.6989], ["O", 0.3548, 0.737, 0.7975], ["Ta", 0.4981, 0.8452, 0.9321], ["O", 0.9829, 0.8591, 0.6864], ["O", 0.6284, 0.5397, 0.7468], ["O", 0.6779, 0.5577, 0.6875], ["Ta", 0.1664, 0.1818, 0.7861], ["Ta", 0.5127, 0.8666, 0.821], ["Ta", 0.8953, 0.9911, 0.8937], ["O", 0.8622, 0.35, 0.9171], ["O", 0.2963, 0.5048, 0.7464], ["Sc", 0.6177, 0.6579, 0.8681], ["Ta", 0.6519, 0.4226, 0.7151], ["O", 0.6885, 0.9017, 0.8132], ["O", 0.862, 0.5453, 0.7249], ["O", 0.4705, 0.4737, 0.8495], ["O", 0.8663, 0.3396, 0.7568], ["O", 0.7001, 0.6436, 0.825], ["O", 0.1061, 0.5325, 0.7669], ["O", 0.3125, 0.365, 0.7971], ["O", 0.5575, 0.0135, 0.8497], ["O", 0.5124, 0.7441, 0.7401], ["Ta", 0.3508, 0.6359, 0.7147], ["O", 0.8168, 0.2211, 0.8139], ["O", 0.9869, 0.6162, 0.9139], ["O", 0.517, 0.4862, 0.9628], ["O", 0.5981, 0.778, 0.96], ["O", 0.7832, 0.8568, 0.9187], ["O", 0.3232, 0.7166, 0.9606], ["O", 0.7604, 0.3278, 0.8662], ["Ta", 0.8559, 0.8603, 0.8167], ["O", 0.4799, 0.4633, 0.6423], ["O", 0.7014, 0.809, 0.6479], ["O", 0.8046, 0.8139, 0.7769], ["O", 0.6041, 0.2861, 0.9623], ["O", 0.8478, 0.2116, 0.9609], ["O", 0.9778, 0.478, 0.6445], ["Ta", 0.5285, 0.482, 0.8123], ["O", 0.4919, 0.4763, 0.9134], ["O", 0.3033, 0.9991, 0.6923], ["Ta", 0.0291, 0.3385, 0.9342], ["Ta", 0.8098, 0.474, 0.8971], ["O", 0.4697, 0.7303, 0.8509], ["O", 0.1567, 0.4908, 0.9096], ["O", 0.6236, 0.3271, 0.9112], ["O", 0.5187, 0.2602, 0.7443], ["O", 0.0612, 0.9868, 0.8972], ["O", 0.1768, 0.6801, 0.8534], ["O", 0.5017, 0.0065, 0.6443], ["O", 0.1891, 0.8741, 0.6451], ["O", 0.3406, 0.0202, 0.7502], ["O", 0.7834, 0.67, 0.9598], ["Ta", 0.1794, 0.0401, 0.9317], ["O", 0.7326, 0.607, 0.901], ["O", 0.0203, 0.0148, 0.6408], ["O", 0.2889, 0.1089, 0.8004], ["Ta", 0.2889, 0.5481, 0.7858], ["O", 0.0089, 0.0407, 0.8097], ["Sc", 0.296, 0.6361, 0.8798], ["Ta", 0.6672, 0.7226, 0.7477], ["O", 0.5314, 0.9951, 0.961], ["O", 0.7538, 0.7934, 0.7135], ["O", 0.9335, 0.5063, 0.81], ["O", 0.7023, 0.3055, 0.6972], ["O", 0.1967, 0.1589, 0.6929], ["O", 0.4258, 0.8195, 0.6962], ["Ta", 0.9684, 0.3652, 0.7908], ["O", 0.0458, 0.9996, 0.9605], ["O", 0.1483, 0.4556, 0.8141], ["O", 0.2084, 0.1586, 0.7483], ["O", 0.3236, 0.7735, 0.9095], ["O", 0.9947, 0.8009, 0.8205], ["Ta", 0.4519, 0.1411, 0.7815], ["O", 0.0483, 0.5009, 0.9603], ["O", 0.3573, 0.5114, 0.6892], ["O", 0.1744, 0.6252, 0.7144], ["Ta", 0.3343, 0.3488, 0.6657], ["O", 0.3111, 0.1728, 0.6445], ["Ta", 0.3566, 0.8733, 0.665], ["O", 0.8289, 0.1771, 0.6451], ["Ta", 0.7404, 0.1668, 0.8502], ["O", 0.5524, 0.3282, 0.8014], ["O", 0.8518, 0.1094, 0.867], ["O", 0.1876, 0.3379, 0.6445], ["Ta", 0.9899, 0.4856, 0.7292], ["O", 0.3244, 0.179, 0.9615], ["Ta", 0.8324, 0.3272, 0.6636], ["Ta", 0.4753, 0.3233, 0.9343], ["O", 0.0431, 0.2495, 0.7773], ["O", 0.51, 0.0246, 0.7968], ["Ta", 0.0151, 0.6533, 0.8351], ["O", 0.9589, 0.3671, 0.6988], ["O", 0.8552, 0.6763, 0.6427], ["O", 0.1474, 0.3223, 0.9608], ["O", 0.4959, 0.6103, 0.79], ["Sc", 0.6813, 0.1832, 0.9372], ["Ta", 0.7916, 0.7434, 0.6721], ["Ta", 0.1461, 0.6866, 0.9382], ["O", 0.882, 0.5881, 0.8626], ["Ta", 0.3357, 0.1417, 0.721], ["O", 0.6186, 0.0071, 0.9118], ["Ta", 0.138, 0.0021, 0.6667], ["Ta", 0.6431, 0.651, 0.9347], ["O", 0.8146, 0.8583, 0.859], ["O", 0.3301, 0.193, 0.91], ["O", 0.9784, 0.1654, 0.915], ["O", 0.6908, 0.334, 0.6426], ["O", 0.3187, 0.7176, 0.6433], ["O", 0.0734, 0.7363, 0.9691]]}, "structure_after_r2scan": {"lattice_angstrom": [[9.567, 5.524, 0.0], [-9.567, 5.524, 0.0], [0.0, 0.0, 46.388]], "sites_fractional": [["Ga", 0.9991, 0.499, 0.6052], ["Ga", 0.1673, 0.8352, 0.6042], ["Ga", 0.003, 0.0036, 0.6017], ["Ga", 0.1682, 0.334, 0.605], ["Ga", 0.333, 0.6705, 0.6051], ["Ga", 0.3346, 0.1679, 0.6046], ["Ga", 0.5011, 0.4979, 0.6036], ["Ga", 0.6728, 0.8295, 0.6083], ["Ga", 0.5057, 0.0027, 0.604], ["Ga", 0.6696, 0.334, 0.604], ["Ga", 0.8371, 0.6654, 0.6036], ["Ga", 0.8345, 0.1658, 0.6049], ["N", 0.1646, 0.6672, 0.5912], ["N", 0.3364, 0.0011, 0.5911], ["N", 0.1706, 0.1708, 0.5897], ["N", 0.3348, 0.5043, 0.5917], ["N", 0.5071, 0.8336, 0.5926], ["N", 0.5017, 0.3314, 0.5905], ["N", 0.6683, 0.6653, 0.5914], ["N", 0.8315, 0.9977, 0.5917], ["N", 0.6694, 0.1664, 0.5903], ["N", 0.8356, 0.5003, 0.59], ["N", 0.0026, 0.8349, 0.5902], ["N", 0.0021, 0.3329, 0.5913], ["Ga", 0.1658, 0.6664, 0.5491], ["Ga", 0.3338, 0.0005, 0.549], ["Ga", 0.1678, 0.168, 0.5484], ["Ga", 0.3331, 0.5006, 0.5492], ["Ga", 0.5017, 0.8333, 0.5498], ["Ga", 0.5003, 0.3327, 0.5487], ["Ga", 0.667, 0.6671, 0.5492], ["Ga", 0.8318, 0.9994, 0.5492], ["Ga", 0.6671, 0.1667, 0.5487], ["Ga", 0.8338, 0.5, 0.5486], ["Ga", 0.0006, 0.8331, 0.5484], ["Ga", 0.0004, 0.3333, 0.5492], ["N", 0.0, 0.5, 0.5351], ["N", 0.1667, 0.8333, 0.5351], ["N", 0.0, 0.0, 0.5351], ["N", 0.1667, 0.3333, 0.5351], ["N", 0.3333, 0.6667, 0.5351], ["N", 0.3333, 0.1667, 0.5351], ["N", 0.5, 0.5, 0.5351], ["N", 0.6667, 0.8333, 0.5351], ["N", 0.5, 0.0, 0.5351], ["N", 0.6667, 0.3333, 0.5351], ["N", 0.8333, 0.6667, 0.5351], ["N", 0.8333, 0.1667, 0.5351], ["Ga", 0.0, 0.5, 0.4929], ["Ga", 0.1667, 0.8333, 0.4929], ["Ga", 0.0, 0.0, 0.4929], ["Ga", 0.1667, 0.3333, 0.4929], ["Ga", 0.3333, 0.6667, 0.4929], ["Ga", 0.3333, 0.1667, 0.4929], ["Ga", 0.5, 0.5, 0.4929], ["Ga", 0.6667, 0.8333, 0.4929], ["Ga", 0.5, 0.0, 0.4929], ["Ga", 0.6667, 0.3333, 0.4929], ["Ga", 0.8333, 0.6667, 0.4929], ["Ga", 0.8333, 0.1667, 0.4929], ["N", 0.1667, 0.6667, 0.4791], ["N", 0.3333, 1.0, 0.4791], ["N", 0.1667, 0.1667, 0.4791], ["N", 0.3333, 0.5, 0.4791], ["N", 0.5, 0.8333, 0.4791], ["N", 0.5, 0.3333, 0.4791], ["N", 0.6667, 0.6667, 0.4791], ["N", 0.8333, 1.0, 0.4791], ["N", 0.6667, 0.1667, 0.4791], ["N", 0.8333, 0.5, 0.4791], ["N", 0.0, 0.8333, 0.4791], ["N", 1.0, 0.3333, 0.4791], ["Ga", 0.1667, 0.6667, 0.4369], ["Ga", 0.3333, 1.0, 0.4369], ["Ga", 0.1667, 0.1667, 0.4369], ["Ga", 0.3333, 0.5, 0.4369], ["Ga", 0.5, 0.8333, 0.4369], ["Ga", 0.5, 0.3333, 0.4369], ["Ga", 0.6667, 0.6667, 0.4369], ["Ga", 0.8333, 1.0, 0.4369], ["Ga", 0.6667, 0.1667, 0.4369], ["Ga", 0.8333, 0.5, 0.4369], ["Ga", 0.0, 0.8333, 0.4369], ["Ga", 1.0, 0.3333, 0.4369], ["N", 0.0, 0.5, 0.4231], ["N", 0.1667, 0.8333, 0.4231], ["N", 0.0, 0.0, 0.4231], ["N", 0.1667, 0.3333, 0.4231], ["N", 0.3333, 0.6667, 0.4231], ["N", 0.3333, 0.1667, 0.4231], ["N", 0.5, 0.5, 0.4231], ["N", 0.6667, 0.8333, 0.4231], ["N", 0.5, 0.0, 0.4231], ["N", 0.6667, 0.3333, 0.4231], ["N", 0.8333, 0.6667, 0.4231], ["N", 0.8333, 0.1667, 0.4231], ["Ga", 0.0, 0.5, 0.3809], ["Ga", 0.1667, 0.8333, 0.3809], ["Ga", 0.0, 0.0, 0.3809], ["Ga", 0.1667, 0.3333, 0.3809], ["Ga", 0.3333, 0.6667, 0.3809], ["Ga", 0.3333, 0.1667, 0.3809], ["Ga", 0.5, 0.5, 0.3809], ["Ga", 0.6667, 0.8333, 0.3809], ["Ga", 0.5, 0.0, 0.3809], ["Ga", 0.6667, 0.3333, 0.3809], ["Ga", 0.8333, 0.6667, 0.3809], ["Ga", 0.8333, 0.1667, 0.3809], ["N", 0.1667, 0.6667, 0.3671], ["N", 0.3333, 1.0, 0.3671], ["N", 0.1667, 0.1667, 0.3671], ["N", 0.3333, 0.5, 0.3671], ["N", 0.5, 0.8333, 0.3671], ["N", 0.5, 0.3333, 0.3671], ["N", 0.6667, 0.6667, 0.3671], ["N", 0.8333, 1.0, 0.3671], ["N", 0.6667, 0.1667, 0.3671], ["N", 0.8333, 0.5, 0.3671], ["N", 0.0, 0.8333, 0.3671], ["N", 1.0, 0.3333, 0.3671], ["H", 0.3333, 1.0, 0.3451], ["H", 0.1667, 0.1667, 0.3451], ["H", 0.3333, 0.5, 0.3451], ["H", 0.5, 0.8333, 0.3451], ["H", 0.6667, 0.6667, 0.3451], ["H", 0.6667, 0.1667, 0.3451], ["H", 0.8333, 0.5, 0.3451], ["H", 0.0, 0.8333, 0.3451], ["H", 1.0, 0.3333, 0.3451], ["Ga", 0.0047, 0.5028, 0.9993], ["Ga", 0.1576, 0.8275, 0.0031], ["Ga", 0.0034, 0.0019, 0.9989], ["Ga", 0.1661, 0.3343, 0.0003], ["Ga", 0.332, 0.6729, 0.9998], ["Ga", 0.3316, 0.1687, 0.0013], ["Ga", 0.501, 0.5006, 0.0016], ["Ga", 0.6604, 0.8296, 0.9996], ["Ga", 0.5011, 0.0004, 0.0004], ["Ga", 0.6595, 0.3308, 0.0004], ["Ga", 0.8335, 0.6698, 0.9981], ["Ga", 0.8355, 0.1725, 0.9997], ["N", 0.1666, 0.6651, 0.0158], ["N", 0.3305, 0.9981, 0.0127], ["N", 0.1653, 0.1682, 0.0144], ["N", 0.3336, 0.5044, 0.0126], ["N", 0.4996, 0.8345, 0.0145], ["N", 0.4969, 0.3334, 0.0154], ["N", 0.6668, 0.6684, 0.0142], ["N", 0.832, 0.9998, 0.011], ["N", 0.6667, 0.1678, 0.0142], ["N", 0.8328, 0.5005, 0.0114], ["N", 0.9936, 0.8345, 0.0148], ["N", 0.0011, 0.3357, 0.0145], ["Ga", 0.1668, 0.6656, 0.0568], ["Ga", 0.3334, 0.9998, 0.0557], ["Ga", 0.1661, 0.1668, 0.0561], ["Ga", 0.3331, 0.5008, 0.0554], ["Ga", 0.4999, 0.8332, 0.0561], ["Ga", 0.4998, 0.3335, 0.0567], ["Ga", 0.6673, 0.6673, 0.0559], ["Ga", 0.8333, 0.9999, 0.0548], ["Ga", 0.667, 0.167, 0.0559], ["Ga", 0.8338, 0.5006, 0.0548], ["Ga", 0.998, 0.8333, 0.0563], ["Ga", 0.0002, 0.334, 0.056], ["N", 0.0, 0.5, 0.0698], ["N", 0.1667, 0.8333, 0.0698], ["N", 0.0, 0.0, 0.0698], ["N", 0.1667, 0.3333, 0.0698], ["N", 0.3333, 0.6667, 0.0698], ["N", 0.3333, 0.1667, 0.0698], ["N", 0.5, 0.5, 0.0698], ["N", 0.6667, 0.8333, 0.0698], ["N", 0.5, 0.0, 0.0698], ["N", 0.6667, 0.3333, 0.0698], ["N", 0.8333, 0.6667, 0.0698], ["N", 0.8333, 0.1667, 0.0698], ["Ga", 0.0, 0.5, 0.112], ["Ga", 0.1667, 0.8333, 0.112], ["Ga", 0.0, 0.0, 0.112], ["Ga", 0.1667, 0.3333, 0.112], ["Ga", 0.3333, 0.6667, 0.112], ["Ga", 0.3333, 0.1667, 0.112], ["Ga", 0.5, 0.5, 0.112], ["Ga", 0.6667, 0.8333, 0.112], ["Ga", 0.5, 0.0, 0.112], ["Ga", 0.6667, 0.3333, 0.112], ["Ga", 0.8333, 0.6667, 0.112], ["Ga", 0.8333, 0.1667, 0.112], ["N", 0.1667, 0.6667, 0.1258], ["N", 0.3333, 1.0, 0.1258], ["N", 0.1667, 0.1667, 0.1258], ["N", 0.3333, 0.5, 0.1258], ["N", 0.5, 0.8333, 0.1258], ["N", 0.5, 0.3333, 0.1258], ["N", 0.6667, 0.6667, 0.1258], ["N", 0.8333, 1.0, 0.1258], ["N", 0.6667, 0.1667, 0.1258], ["N", 0.8333, 0.5, 0.1258], ["N", 0.0, 0.8333, 0.1258], ["N", 1.0, 0.3333, 0.1258], ["Ga", 0.1667, 0.6667, 0.168], ["Ga", 0.3333, 1.0, 0.168], ["Ga", 0.1667, 0.1667, 0.168], ["Ga", 0.3333, 0.5, 0.168], ["Ga", 0.5, 0.8333, 0.168], ["Ga", 0.5, 0.3333, 0.168], ["Ga", 0.6667, 0.6667, 0.168], ["Ga", 0.8333, 1.0, 0.168], ["Ga", 0.6667, 0.1667, 0.168], ["Ga", 0.8333, 0.5, 0.168], ["Ga", 0.0, 0.8333, 0.168], ["Ga", 1.0, 0.3333, 0.168], ["N", 0.0, 0.5, 0.1818], ["N", 0.1667, 0.8333, 0.1818], ["N", 0.0, 0.0, 0.1818], ["N", 0.1667, 0.3333, 0.1818], ["N", 0.3333, 0.6667, 0.1818], ["N", 0.3333, 0.1667, 0.1818], ["N", 0.5, 0.5, 0.1818], ["N", 0.6667, 0.8333, 0.1818], ["N", 0.5, 0.0, 0.1818], ["N", 0.6667, 0.3333, 0.1818], ["N", 0.8333, 0.6667, 0.1818], ["N", 0.8333, 0.1667, 0.1818], ["Ga", 0.0, 0.5, 0.224], ["Ga", 0.1667, 0.8333, 0.224], ["Ga", 0.0, 0.0, 0.224], ["Ga", 0.1667, 0.3333, 0.224], ["Ga", 0.3333, 0.6667, 0.224], ["Ga", 0.3333, 0.1667, 0.224], ["Ga", 0.5, 0.5, 0.224], ["Ga", 0.6667, 0.8333, 0.224], ["Ga", 0.5, 0.0, 0.224], ["Ga", 0.6667, 0.3333, 0.224], ["Ga", 0.8333, 0.6667, 0.224], ["Ga", 0.8333, 0.1667, 0.224], ["N", 0.1667, 0.6667, 0.2378], ["N", 0.3333, 1.0, 0.2378], ["N", 0.1667, 0.1667, 0.2378], ["N", 0.3333, 0.5, 0.2378], ["N", 0.5, 0.8333, 0.2378], ["N", 0.5, 0.3333, 0.2378], ["N", 0.6667, 0.6667, 0.2378], ["N", 0.8333, 1.0, 0.2378], ["N", 0.6667, 0.1667, 0.2378], ["N", 0.8333, 0.5, 0.2378], ["N", 0.0, 0.8333, 0.2378], ["N", 1.0, 0.3333, 0.2378], ["H", 0.3333, 1.0, 0.2597], ["H", 0.1667, 0.1667, 0.2597], ["H", 0.3333, 0.5, 0.2597], ["H", 0.5, 0.8333, 0.2597], ["H", 0.6667, 0.6667, 0.2597], ["H", 0.6667, 0.1667, 0.2597], ["H", 0.8333, 0.5, 0.2597], ["H", 0.0, 0.8333, 0.2597], ["H", 1.0, 0.3333, 0.2597], ["O", 0.5224, 0.7153, 0.9077], ["O", 0.2253, 0.908, 0.9323], ["O", 0.4555, 0.3137, 0.6987], ["O", 0.3598, 0.723, 0.7977], ["Ta", 0.4994, 0.8502, 0.9326], ["O", 0.9828, 0.8577, 0.6864], ["O", 0.628, 0.5329, 0.7459], ["O", 0.6872, 0.552, 0.6873], ["Ta", 0.1747, 0.1691, 0.7871], ["Ta", 0.5176, 0.8533, 0.8214], ["Ta", 0.9013, 0.9917, 0.8934], ["O", 0.8658, 0.3526, 0.9173], ["O", 0.3004, 0.4946, 0.7466], ["Sc", 0.6243, 0.6461, 0.8672], ["Ta", 0.6556, 0.4158, 0.7152], ["O", 0.6925, 0.8888, 0.8131], ["O", 0.8621, 0.5305, 0.7271], ["O", 0.4813, 0.4595, 0.8493], ["O", 0.8738, 0.3219, 0.7574], ["O", 0.708, 0.6341, 0.8249], ["O", 0.1104, 0.5189, 0.7679], ["O", 0.3222, 0.3532, 0.7976], ["O", 0.5565, 0.0008, 0.8491], ["O", 0.5128, 0.7399, 0.7414], ["Ta", 0.3532, 0.6313, 0.7156], ["O", 0.8196, 0.2127, 0.8151], ["O", 0.9926, 0.6192, 0.914], ["O", 0.5137, 0.4906, 0.9619], ["O", 0.6044, 0.7851, 0.9598], ["O", 0.7854, 0.8565, 0.918], ["O", 0.3259, 0.7217, 0.961], ["O", 0.7567, 0.3208, 0.8667], ["Ta", 0.8626, 0.8478, 0.8168], ["O", 0.4828, 0.4615, 0.6426], ["O", 0.7005, 0.805, 0.648], ["O", 0.8106, 0.8046, 0.7769], ["O", 0.6072, 0.2919, 0.9622], ["O", 0.8501, 0.2135, 0.9609], ["O", 0.9803, 0.4762, 0.6445], ["Ta", 0.5367, 0.4686, 0.812], ["O", 0.5044, 0.4865, 0.912], ["O", 0.3033, 0.9942, 0.6919], ["Ta", 0.0321, 0.3397, 0.9344], ["Ta", 0.8149, 0.4756, 0.8969], ["O", 0.4798, 0.7167, 0.851], ["O", 0.1626, 0.488, 0.9095], ["O", 0.6267, 0.3315, 0.911], ["O", 0.5242, 0.2521, 0.7434], ["O", 0.068, 0.9905, 0.8969], ["O", 0.1916, 0.677, 0.8534], ["O", 0.5012, 0.0008, 0.6444], ["O", 0.1892, 0.8715, 0.645], ["O", 0.3488, 0.0126, 0.749], ["O", 0.7831, 0.668, 0.9596], ["Ta", 0.1838, 0.0464, 0.9321], ["O", 0.7438, 0.6117, 0.9001], ["O", 0.0233, 0.0142, 0.6407], ["O", 0.297, 0.0941, 0.8], ["Ta", 0.2944, 0.5346, 0.7863], ["O", 0.0173, 0.0285, 0.81], ["Sc", 0.309, 0.6358, 0.882], ["Ta", 0.6668, 0.715, 0.7487], ["O", 0.534, 0.0003, 0.9613], ["O", 0.748, 0.7822, 0.7137], ["O", 0.9452, 0.4962, 0.811], ["O", 0.7037, 0.298, 0.6966], ["O", 0.2003, 0.157, 0.693], ["O", 0.4243, 0.8127, 0.6962], ["Ta", 0.9746, 0.3511, 0.792], ["O", 0.048, 0.0026, 0.9604], ["O", 0.156, 0.442, 0.8149], ["O", 0.2132, 0.1488, 0.7488], ["O", 0.3242, 0.7767, 0.9098], ["O", 0.0007, 0.7884, 0.8197], ["Ta", 0.4595, 0.1279, 0.7807], ["O", 0.0516, 0.5045, 0.9601], ["O", 0.3606, 0.508, 0.6897], ["O", 0.1754, 0.6165, 0.7159], ["Ta", 0.3377, 0.3469, 0.666], ["O", 0.3133, 0.1706, 0.6445], ["Ta", 0.3558, 0.8678, 0.665], ["O", 0.831, 0.1739, 0.6448], ["Ta", 0.7372, 0.159, 0.8511], ["O", 0.5611, 0.3166, 0.8004], ["O", 0.8522, 0.1044, 0.8672], ["O", 0.1916, 0.3363, 0.6446], ["Ta", 0.9917, 0.472, 0.7305], ["O", 0.3293, 0.183, 0.9616], ["Ta", 0.8356, 0.3237, 0.6635], ["Ta", 0.4797, 0.33, 0.934], ["O", 0.0531, 0.2388, 0.7785], ["O", 0.5163, 0.0105, 0.7955], ["Ta", 0.0296, 0.6469, 0.835], ["O", 0.9614, 0.3608, 0.6988], ["O", 0.8571, 0.6762, 0.6427], ["O", 0.1501, 0.3237, 0.9609], ["O", 0.5036, 0.5977, 0.7896], ["Sc", 0.6836, 0.1872, 0.9374], ["Ta", 0.7919, 0.7402, 0.6724], ["Ta", 0.149, 0.6922, 0.9386], ["O", 0.895, 0.5823, 0.8623], ["Ta", 0.3398, 0.1371, 0.721], ["O", 0.6192, 0.0114, 0.9116], ["Ta", 0.1394, 0.0, 0.6668], ["Ta", 0.6478, 0.6568, 0.9343], ["O", 0.8236, 0.8543, 0.8586], ["O", 0.3316, 0.2042, 0.9101], ["O", 0.9824, 0.1668, 0.9148], ["O", 0.6943, 0.3313, 0.6424], ["O", 0.3172, 0.7131, 0.643], ["O", 0.0744, 0.7412, 0.969]]}, "definitions": "The barrier for holes is the channel's valence edge less the insulator's, and that for electrons is the insulator's conduction edge less the channel's. By our own rule, the glass's valence edge passes over one filled level for every 20 anions, which in oxides usually puts it 0.2 to 0.7 eV under the highest, and with nitrogen can put it further. Its conduction edge passes over up to as many empty levels that are spread over fewer than ten atoms.", "run_times": ["r²SCAN and HSE06 on the channel's crystal (4 atoms): 11 s on 16 vCPUs (Intel Xeon).", "melt, quench and vibrations of the glass with PET-MAD, 6 runs (102 atoms): 1,667 to 2,326 s each on 4 vCPUs (AMD EPYC).", "r²SCAN relaxation of the glass in the DFT code, 6 runs (102 atoms): 134 to 610 s each on 16 vCPUs (AMD EPYC, Intel Xeon).", "levels of the glass in the DFT code, once with HSE06 and twice with dielectric-dependent PBE0, 6 runs (102 atoms): 219 to 523 s each on 16 vCPUs (AMD EPYC, Intel Xeon).", "melt and quench of the insulator on the channel with PET-MAD, 10 runs (279 atoms): 696 to 2,383 s each on 16 vCPUs (AMD EPYC, Intel Xeon).", "r²SCAN relaxation of the stack in the DFT code, 10 runs (369 atoms): 390 to 768 s each on 16 vCPUs (AMD EPYC, Intel Xeon)."]}